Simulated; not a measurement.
{"material": "amorphous Al₀.₅Sn₀.₅O₁.₅N₀.₁₇ on 4H-SiC", "family": "amorphous insulators on GaN and silicon carbide", "design": {"channel": "4H-SiC", "host": "Sn", "guest": "Al", "share": 0.5, "nitrogen": 0.1}, "what": "one periodic stack of amorphous Al₀.₅Sn₀.₅O₁.₅N₀.₁₇ and 4H-SiC(0001), with two interfaces", "formula": "Al20Sn20C120H24N8O70Si120", "method": "Quenched from the melt with the learned potential PET-MAD, and partly relaxed in r²SCAN with the channel's inner planes held. The barriers use this stack's line-up, HSE06 edges for the channel, and dielectric-dependent PBE0 edges for the vibrating glass. The channel is two mirrored halves, whose backs are capped with hydrogen and face each other across a gap.", "check_against_measurements": {"summary": "Barriers for holes were compared with 18 photoemission values from three groups, mostly of simple oxides on GaN. A change of insulator within one group's values was 0.63 eV off, against 1.03 eV for predicting no change, but among the metal oxides alone it was hardly better than predicting no change. Barriers for electrons failed the same check (1.6 eV off, no better than no change), and oxynitrides, the interface's own dipole and the other properties are unchecked.", "properties": {"barrier for holes": {"bar": "missed, with an error in a change of 0.63 eV, where 0.5 was allowed and predicting no change gives 1.03", "least_change_taken_as_resolved": "0.65 eV"}}, "failed": {"barrier for electrons": "an error in a change of 1.63 eV, against a bar of 0.50 and 1.60 for predicting no change"}}, "caveats": ["By our own rule, a cell is partly crystallised if its cations' strongest Bragg peak is over half a perfect crystal's. Glassy ones have 0.15 to 0.4 of it, and some lie between.", "The hybrid's gaps of these glasses can miss those of real films by about 2 eV either way. Silica's is 9.9 eV against a measured 8.9 (Afanas'ev and Stesmans, 2000), and MgO's barriers on GaN are 2.3 eV for holes and 0.1 for electrons, against a measured 1.2 and 2.8 (Supardan and colleagues, 2019)."], "caution": "Some of these results are doubtful; see the notes after them.", "against_photoemission": "This very pair wasn't compared. In the check's Al₂O₃ on 4H-SiC, the insulator's conduction edge over the channel's valence edge is 0.82 eV below one group's measured value, and the barrier for holes is 0.71 eV above one group's measured value. In the check's Al₂Hf₂O₇ on 4H-SiC, the insulator's conduction edge over the channel's valence edge is 0.24 eV below one group's measured value, and the barrier for holes is 1.01 eV above one group's measured value. Nitrogen moves the valence edge, and this design may miss by another amount.", "quench_ps": 13.8, "partly_crystallised": false, "strongest_bragg_peak_of_the_cations": 0.221, "barriers_ev": {"electrons": -0.856, "holes": 1.473}, "r2scan_gap_at_one_k_point_ev": 1.216, "largest_force_left_ev_angstrom": 0.238, "structure_from_learned_potential": {"lattice_angstrom": [[9.228, 5.328, 0.0], [-9.228, 5.328, 0.0], [0.0, 0.0, 45.103]], "sites_fractional": [["Si", 0.9997, 0.5021, 0.6071], ["Si", 0.1672, 0.8367, 0.6056], ["Si", 0.0011, 0.9986, 0.6089], ["Si", 0.1625, 0.3298, 0.609], ["Si", 0.3311, 0.6656, 0.6052], ["Si", 0.3299, 0.1618, 0.6043], ["Si", 0.4979, 0.4954, 0.6085], ["Si", 0.6629, 0.8291, 0.6081], ["Si", 0.4972, 0.992, 0.6082], ["Si", 0.6644, 0.3276, 0.6073], ["Si", 0.8312, 0.6669, 0.6095], ["Si", 0.8315, 0.1655, 0.6074], ["C", 0.1656, 0.6681, 0.5926], ["C", 0.3349, 0.998, 0.5925], ["C", 0.1638, 0.165, 0.5934], ["C", 0.3307, 0.4964, 0.5949], ["C", 0.4992, 0.83, 0.5927], ["C", 0.4994, 0.3308, 0.5937], ["C", 0.6642, 0.6633, 0.5946], ["C", 0.8328, 0.998, 0.5951], ["C", 0.6639, 0.1616, 0.5942], ["C", 0.8298, 0.4984, 0.595], ["C", 0.9981, 0.8323, 0.594], ["C", 0.998, 0.3329, 0.5941], ["Si", 0.1664, 0.6671, 0.5511], ["Si", 0.3338, 0.9993, 0.551], ["Si", 0.1653, 0.1662, 0.5516], ["Si", 0.3329, 0.499, 0.5521], ["Si", 0.5001, 0.833, 0.5513], ["Si", 0.5004, 0.3335, 0.5515], ["Si", 0.6662, 0.666, 0.5523], ["Si", 0.8335, 0.9996, 0.5523], ["Si", 0.6662, 0.1656, 0.5518], ["Si", 0.8325, 0.4999, 0.5522], ["Si", 0.9992, 0.8332, 0.5519], ["Si", 0.9997, 0.3331, 0.552], ["C", 0.1667, 0.5, 0.5379], ["C", 0.3333, 0.8333, 0.5379], ["C", 0.1667, 1.0, 0.5379], ["C", 0.3333, 0.3333, 0.5379], ["C", 0.5, 0.6667, 0.5379], ["C", 0.5, 0.1667, 0.5379], ["C", 0.6667, 0.5, 0.5379], ["C", 0.8333, 0.8333, 0.5379], ["C", 0.6667, 1.0, 0.5379], ["C", 0.8333, 0.3333, 0.5379], ["C", 0.0, 0.6667, 0.5379], ["C", 0.0, 0.1667, 0.5379], ["Si", 0.1667, 0.5, 0.4959], ["Si", 0.3333, 0.8333, 0.4959], ["Si", 0.1667, 1.0, 0.4959], ["Si", 0.3333, 0.3333, 0.4959], ["Si", 0.5, 0.6667, 0.4959], ["Si", 0.5, 0.1667, 0.4959], ["Si", 0.6667, 0.5, 0.4959], ["Si", 0.8333, 0.8333, 0.4959], ["Si", 0.6667, 1.0, 0.4959], ["Si", 0.8333, 0.3333, 0.4959], ["Si", 0.0, 0.6667, 0.4959], ["Si", 0.0, 0.1667, 0.4959], ["C", 0.1667, 0.6667, 0.482], ["C", 0.3333, 0.0, 0.482], ["C", 0.1667, 0.1667, 0.482], ["C", 0.3333, 0.5, 0.482], ["C", 0.5, 0.8333, 0.482], ["C", 0.5, 0.3333, 0.482], ["C", 0.6667, 0.6667, 0.482], ["C", 0.8333, 0.0, 0.482], ["C", 0.6667, 0.1667, 0.482], ["C", 0.8333, 0.5, 0.482], ["C", 0.0, 0.8333, 0.482], ["C", 0.0, 0.3333, 0.482], ["Si", 0.1667, 0.6667, 0.4401], ["Si", 0.3333, 0.0, 0.4401], ["Si", 0.1667, 0.1667, 0.4401], ["Si", 0.3333, 0.5, 0.4401], ["Si", 0.5, 0.8333, 0.4401], ["Si", 0.5, 0.3333, 0.4401], ["Si", 0.6667, 0.6667, 0.4401], ["Si", 0.8333, 0.0, 0.4401], ["Si", 0.6667, 0.1667, 0.4401], ["Si", 0.8333, 0.5, 0.4401], ["Si", 0.0, 0.8333, 0.4401], ["Si", 0.0, 0.3333, 0.4401], ["C", 1.0, 0.5, 0.4263], ["C", 0.1667, 0.8333, 0.4263], ["C", 0.0, 0.0, 0.4263], ["C", 0.1667, 0.3333, 0.4263], ["C", 0.3333, 0.6667, 0.4263], ["C", 0.3333, 0.1667, 0.4263], ["C", 0.5, 0.5, 0.4263], ["C", 0.6667, 0.8333, 0.4263], ["C", 0.5, 1.0, 0.4263], ["C", 0.6667, 0.3333, 0.4263], ["C", 0.8333, 0.6667, 0.4263], ["C", 0.8333, 0.1667, 0.4263], ["Si", 1.0, 0.5, 0.3843], ["Si", 0.1667, 0.8333, 0.3843], ["Si", 0.0, 0.0, 0.3843], ["Si", 0.1667, 0.3333, 0.3843], ["Si", 0.3333, 0.6667, 0.3843], ["Si", 0.3333, 0.1667, 0.3843], ["Si", 0.5, 0.5, 0.3843], ["Si", 0.6667, 0.8333, 0.3843], ["Si", 0.5, 1.0, 0.3843], ["Si", 0.6667, 0.3333, 0.3843], ["Si", 0.8333, 0.6667, 0.3843], ["Si", 0.8333, 0.1667, 0.3843], ["C", 0.1667, 0.6667, 0.3703], ["C", 0.3333, 0.0, 0.3703], ["C", 0.1667, 0.1667, 0.3703], ["C", 0.3333, 0.5, 0.3703], ["C", 0.5, 0.8333, 0.3703], ["C", 0.5, 0.3333, 0.3703], ["C", 0.6667, 0.6667, 0.3703], ["C", 0.8333, 0.0, 0.3703], ["C", 0.6667, 0.1667, 0.3703], ["C", 0.8333, 0.5, 0.3703], ["C", 0.0, 0.8333, 0.3703], ["C", 0.0, 0.3333, 0.3703], ["H", 0.1667, 0.6667, 0.3466], ["H", 0.3333, 0.0, 0.3466], ["H", 0.1667, 0.1667, 0.3466], ["H", 0.3333, 0.5, 0.3466], ["H", 0.5, 0.8333, 0.3466], ["H", 0.5, 0.3333, 0.3466], ["H", 0.6667, 0.6667, 0.3466], ["H", 0.8333, 0.0, 0.3466], ["H", 0.6667, 0.1667, 0.3466], ["H", 0.8333, 0.5, 0.3466], ["H", 0.0, 0.8333, 0.3466], ["H", 0.0, 0.3333, 0.3466], ["Si", 0.0039, 0.5073, 0.0], ["Si", 0.1677, 0.8382, 0.0001], ["Si", 0.0007, 0.0075, 0.9996], ["Si", 0.1686, 0.335, 0.0001], ["Si", 0.3358, 0.6737, 0.9995], ["Si", 0.3333, 0.1684, 0.0], ["Si", 0.5025, 0.5077, 0.9998], ["Si", 0.6671, 0.8388, 0.0007], ["Si", 0.5037, 0.0051, 0.0004], ["Si", 0.6705, 0.333, 0.999], ["Si", 0.8336, 0.6688, 0.9997], ["Si", 0.8354, 0.1691, 0.0004], ["C", 0.169, 0.6719, 0.0143], ["C", 0.3355, 0.0034, 0.014], ["C", 0.1691, 0.1707, 0.0147], ["C", 0.3341, 0.5041, 0.0136], ["C", 0.5007, 0.8377, 0.0145], ["C", 0.5032, 0.3378, 0.0123], ["C", 0.6683, 0.6714, 0.0143], ["C", 0.8336, 0.0028, 0.0147], ["C", 0.6683, 0.1694, 0.0146], ["C", 0.8342, 0.5013, 0.0138], ["C", 0.0007, 0.8379, 0.0133], ["C", 0.003, 0.3381, 0.0135], ["Si", 0.1671, 0.6676, 0.0558], ["Si", 0.3336, 0.0004, 0.0557], ["Si", 0.167, 0.1673, 0.0559], ["Si", 0.3334, 0.5007, 0.0555], ["Si", 0.5, 0.834, 0.0559], ["Si", 0.5008, 0.3343, 0.0551], ["Si", 0.667, 0.6675, 0.0558], ["Si", 0.8333, 0.0002, 0.0559], ["Si", 0.6668, 0.1671, 0.0559], ["Si", 0.8333, 0.4999, 0.0555], ["Si", 0.0, 0.8342, 0.0553], ["Si", 0.0006, 0.3342, 0.0555], ["C", 0.1667, 0.5, 0.0697], ["C", 0.3333, 0.8333, 0.0697], ["C", 0.1667, 1.0, 0.0697], ["C", 0.3333, 0.3333, 0.0697], ["C", 0.5, 0.6667, 0.0697], ["C", 0.5, 0.1667, 0.0697], ["C", 0.6667, 0.5, 0.0697], ["C", 0.8333, 0.8333, 0.0697], ["C", 0.6667, 1.0, 0.0697], ["C", 0.8333, 0.3333, 0.0697], ["C", 0.0, 0.6667, 0.0697], ["C", 0.0, 0.1667, 0.0697], ["Si", 0.1667, 0.5, 0.1116], ["Si", 0.3333, 0.8333, 0.1116], ["Si", 0.1667, 1.0, 0.1116], ["Si", 0.3333, 0.3333, 0.1116], ["Si", 0.5, 0.6667, 0.1116], ["Si", 0.5, 0.1667, 0.1116], ["Si", 0.6667, 0.5, 0.1116], ["Si", 0.8333, 0.8333, 0.1116], ["Si", 0.6667, 1.0, 0.1116], ["Si", 0.8333, 0.3333, 0.1116], ["Si", 0.0, 0.6667, 0.1116], ["Si", 0.0, 0.1667, 0.1116], ["C", 0.1667, 0.6667, 0.1256], ["C", 0.3333, 0.0, 0.1256], ["C", 0.1667, 0.1667, 0.1256], ["C", 0.3333, 0.5, 0.1256], ["C", 0.5, 0.8333, 0.1256], ["C", 0.5, 0.3333, 0.1256], ["C", 0.6667, 0.6667, 0.1256], ["C", 0.8333, 0.0, 0.1256], ["C", 0.6667, 0.1667, 0.1256], ["C", 0.8333, 0.5, 0.1256], ["C", 0.0, 0.8333, 0.1256], ["C", 0.0, 0.3333, 0.1256], ["Si", 0.1667, 0.6667, 0.1675], ["Si", 0.3333, 0.0, 0.1675], ["Si", 0.1667, 0.1667, 0.1675], ["Si", 0.3333, 0.5, 0.1675], ["Si", 0.5, 0.8333, 0.1675], ["Si", 0.5, 0.3333, 0.1675], ["Si", 0.6667, 0.6667, 0.1675], ["Si", 0.8333, 0.0, 0.1675], ["Si", 0.6667, 0.1667, 0.1675], ["Si", 0.8333, 0.5, 0.1675], ["Si", 0.0, 0.8333, 0.1675], ["Si", 0.0, 0.3333, 0.1675], ["C", 1.0, 0.5, 0.1813], ["C", 0.1667, 0.8333, 0.1813], ["C", 0.0, 0.0, 0.1813], ["C", 0.1667, 0.3333, 0.1813], ["C", 0.3333, 0.6667, 0.1813], ["C", 0.3333, 0.1667, 0.1813], ["C", 0.5, 0.5, 0.1813], ["C", 0.6667, 0.8333, 0.1813], ["C", 0.5, 1.0, 0.1813], ["C", 0.6667, 0.3333, 0.1813], ["C", 0.8333, 0.6667, 0.1813], ["C", 0.8333, 0.1667, 0.1813], ["Si", 1.0, 0.5, 0.2233], ["Si", 0.1667, 0.8333, 0.2233], ["Si", 0.0, 0.0, 0.2233], ["Si", 0.1667, 0.3333, 0.2233], ["Si", 0.3333, 0.6667, 0.2233], ["Si", 0.3333, 0.1667, 0.2233], ["Si", 0.5, 0.5, 0.2233], ["Si", 0.6667, 0.8333, 0.2233], ["Si", 0.5, 1.0, 0.2233], ["Si", 0.6667, 0.3333, 0.2233], ["Si", 0.8333, 0.6667, 0.2233], ["Si", 0.8333, 0.1667, 0.2233], ["C", 0.1667, 0.6667, 0.2373], ["C", 0.3333, 0.0, 0.2373], ["C", 0.1667, 0.1667, 0.2373], ["C", 0.3333, 0.5, 0.2373], ["C", 0.5, 0.8333, 0.2373], ["C", 0.5, 0.3333, 0.2373], ["C", 0.6667, 0.6667, 0.2373], ["C", 0.8333, 0.0, 0.2373], ["C", 0.6667, 0.1667, 0.2373], ["C", 0.8333, 0.5, 0.2373], ["C", 0.0, 0.8333, 0.2373], ["C", 0.0, 0.3333, 0.2373], ["H", 0.1667, 0.6667, 0.261], ["H", 0.3333, 0.0, 0.261], ["H", 0.1667, 0.1667, 0.261], ["H", 0.3333, 0.5, 0.261], ["H", 0.5, 0.8333, 0.261], ["H", 0.5, 0.3333, 0.261], ["H", 0.6667, 0.6667, 0.261], ["H", 0.8333, 0.0, 0.261], ["H", 0.6667, 0.1667, 0.261], ["H", 0.8333, 0.5, 0.261], ["H", 0.0, 0.8333, 0.261], ["H", 0.0, 0.3333, 0.261], ["O", 0.8362, 0.1715, 0.6452], ["Sn", 0.7964, 0.8959, 0.8182], ["O", 0.1319, 0.0533, 0.9156], ["O", 0.1438, 0.3125, 0.645], ["O", 0.3248, 0.8535, 0.9198], ["N", 0.1601, 0.3927, 0.7648], ["O", 0.6533, 0.3061, 0.6448], ["Al", 0.0902, 0.1715, 0.9376], ["O", 0.2014, 0.7084, 0.6943], ["Sn", 0.0443, 0.7214, 0.7218], ["N", 0.3274, 0.1453, 0.6959], ["N", 0.8217, 0.6569, 0.9624], ["Al", 0.4929, 0.8585, 0.9394], ["O", 0.3396, 0.8244, 0.7958], ["N", 0.3366, 0.6857, 0.9613], ["N", 0.2184, 0.4196, 0.7385], ["O", 0.6585, 0.5049, 0.9143], ["Al", 0.1714, 0.6838, 0.94], ["O", 0.8828, 0.6021, 0.8534], ["Sn", 0.0767, 0.9942, 0.7836], ["Sn", 0.3472, 0.0371, 0.8577], ["O", 0.8356, 0.6148, 0.7395], ["O", 0.3248, 0.1475, 0.6407], ["Al", 0.9937, 0.9574, 0.8879], ["O", 0.9025, 0.3107, 0.8072], ["Al", 0.5995, 0.7302, 0.7163], ["Sn", 0.6823, 0.6904, 0.9382], ["O", 0.6577, 0.719, 0.8441], ["Sn", 0.674, 0.5339, 0.8411], ["O", 0.8328, 0.3354, 0.9159], ["O", 0.3701, 0.7002, 0.7518], ["Al", 0.4849, 0.3565, 0.8998], ["O", 0.5165, 0.0125, 0.9636], ["O", 0.1751, 0.3322, 0.9632], ["O", 0.0984, 0.1035, 0.7462], ["O", 0.6062, 0.8656, 0.799], ["O", 0.093, 0.8258, 0.7619], ["O", 0.4426, 0.1703, 0.9053], ["O", 0.4495, 0.7134, 0.6949], ["O", 0.3261, 0.1618, 0.9642], ["Sn", 0.8977, 0.6731, 0.783], ["Sn", 0.1968, 0.6041, 0.7825], ["Al", 0.7473, 0.2419, 0.6702], ["O", 0.9486, 0.83, 0.8141], ["O", 0.4941, 0.9688, 0.6442], ["O", 0.3384, 0.3682, 0.9138], ["Sn", 0.2784, 0.2628, 0.7274], ["O", 0.6473, 0.8228, 0.6444], ["Al", 0.1659, 0.6799, 0.6567], ["O", 0.0124, 0.5331, 0.9639], ["O", 0.1652, 0.5304, 0.9168], ["O", 0.8238, 0.8433, 0.9082], ["O", 0.0177, 0.5287, 0.6426], ["O", 0.5006, 0.5273, 0.9634], ["Al", 0.9944, 0.2432, 0.7857], ["Sn", 0.2929, 0.0191, 0.9327], ["O", 0.9851, 0.099, 0.8057], ["O", 0.0222, 0.4697, 0.8658], ["Sn", 0.8313, 0.5047, 0.9364], ["Al", 0.5145, 0.868, 0.7643], ["O", 0.1769, 0.8457, 0.6432], ["Al", 0.6381, 0.4648, 0.7374], ["O", 0.0436, 0.8588, 0.6916], ["O", 0.8351, 0.1709, 0.965], ["O", 0.8757, 0.9863, 0.861], ["O", 0.6844, 0.318, 0.9623], ["O", 0.5285, 0.7238, 0.9149], ["O", 0.7234, 0.3633, 0.8336], ["Al", 0.9174, 0.4559, 0.8343], ["O", 0.4531, 0.9981, 0.7524], ["Sn", 0.9023, 0.3627, 0.7325], ["O", 0.4533, 0.2869, 0.7501], ["Sn", 0.6888, 0.8978, 0.8868], ["O", 0.6243, 0.1131, 0.6948], ["N", 0.0806, 0.5653, 0.7409], ["O", 0.2989, 0.5742, 0.8172], ["Sn", 0.6954, 0.2715, 0.7947], ["N", 0.7092, 0.3261, 0.7514], ["O", 0.7775, 0.8272, 0.6996], ["Al", 0.7162, 0.1759, 0.9396], ["O", 0.5687, 0.9231, 0.8577], ["O", 0.3248, 0.6808, 0.6424], ["O", 0.878, 0.1809, 0.7541], ["O", 0.0201, 0.6653, 0.9151], ["O", 0.9677, 0.145, 0.6992], ["Sn", 0.0777, 0.697, 0.8725], ["O", 0.2656, 0.0616, 0.801], ["Al", 0.8827, 0.8288, 0.6693], ["Sn", 0.8667, 0.0024, 0.7312], ["O", 0.6962, 0.5386, 0.7958], ["O", 0.8938, 0.3732, 0.6902], ["O", 0.0114, 0.2191, 0.9091], ["O", 0.8335, 0.6829, 0.6455], ["O", 0.2758, 0.7967, 0.8554], ["Al", 0.4928, 0.8147, 0.6608], ["O", 0.0136, 0.5899, 0.8042], ["O", 0.0042, 0.0335, 0.9647], ["O", 0.1742, 0.839, 0.9635], ["O", 0.6191, 0.3772, 0.7012], ["N", 0.0102, 0.0034, 0.6484], ["Sn", 0.4314, 0.7713, 0.8313], ["O", 0.4925, 0.4774, 0.645], ["O", 0.554, 0.566, 0.731], ["O", 0.6515, 0.8357, 0.9644], ["O", 0.6451, 0.8915, 0.7374], ["O", 0.5035, 0.3948, 0.8618], ["O", 0.8614, 0.8813, 0.7671], ["Al", 0.2754, 0.621, 0.7189], ["Sn", 0.5227, 0.1665, 0.724], ["Al", 0.0095, 0.3766, 0.9005], ["O", 0.6454, 0.0106, 0.9178], ["Al", 0.3769, 0.0019, 0.7875], ["O", 0.5348, 0.0936, 0.8082], ["Sn", 0.3257, 0.5132, 0.9369], ["Al", 0.1847, 0.0042, 0.6661], ["O", 0.1063, 0.9002, 0.8706], ["Sn", 0.4811, 0.3131, 0.6671], ["Al", 0.9933, 0.1648, 0.6617]]}, "structure_after_r2scan": {"lattice_angstrom": [[9.228, 5.328, 0.0], [-9.228, 5.328, 0.0], [0.0, 0.0, 45.103]], "sites_fractional": [["Si", 0.9997, 0.5011, 0.607], ["Si", 0.1672, 0.8354, 0.6058], ["Si", 0.001, 0.9973, 0.6089], ["Si", 0.162, 0.3285, 0.6088], ["Si", 0.3309, 0.6647, 0.6054], ["Si", 0.33, 0.1609, 0.6046], ["Si", 0.4977, 0.494, 0.6087], ["Si", 0.6619, 0.8278, 0.608], ["Si", 0.4968, 0.9908, 0.6081], ["Si", 0.664, 0.3265, 0.6073], ["Si", 0.8312, 0.6659, 0.6093], ["Si", 0.831, 0.1649, 0.6072], ["C", 0.1657, 0.6672, 0.5925], ["C", 0.3344, 0.9971, 0.5925], ["C", 0.1642, 0.1642, 0.5933], ["C", 0.3307, 0.4958, 0.595], ["C", 0.4985, 0.8288, 0.5924], ["C", 0.4992, 0.3296, 0.5936], ["C", 0.6639, 0.6622, 0.5945], ["C", 0.8324, 0.9972, 0.5951], ["C", 0.6637, 0.161, 0.594], ["C", 0.8296, 0.4973, 0.5948], ["C", 0.9983, 0.8312, 0.5938], ["C", 0.9978, 0.3322, 0.5938], ["Si", 0.1665, 0.6671, 0.5511], ["Si", 0.3338, 0.9991, 0.5512], ["Si", 0.1654, 0.166, 0.5517], ["Si", 0.3329, 0.499, 0.5522], ["Si", 0.4999, 0.8327, 0.5513], ["Si", 0.5004, 0.3332, 0.5517], ["Si", 0.6659, 0.6657, 0.5523], ["Si", 0.8334, 0.9994, 0.5524], ["Si", 0.666, 0.1654, 0.5519], ["Si", 0.8324, 0.4996, 0.5523], ["Si", 0.9994, 0.8331, 0.5519], ["Si", 0.9997, 0.3331, 0.552], ["C", 0.1667, 0.5, 0.5379], ["C", 0.3333, 0.8333, 0.5379], ["C", 0.1667, 1.0, 0.5379], ["C", 0.3333, 0.3333, 0.5379], ["C", 0.5, 0.6667, 0.5379], ["C", 0.5, 0.1667, 0.5379], ["C", 0.6667, 0.5, 0.5379], ["C", 0.8333, 0.8333, 0.5379], ["C", 0.6667, 1.0, 0.5379], ["C", 0.8333, 0.3333, 0.5379], ["C", 0.0, 0.6667, 0.5379], ["C", 0.0, 0.1667, 0.5379], ["Si", 0.1667, 0.5, 0.4959], ["Si", 0.3333, 0.8333, 0.4959], ["Si", 0.1667, 1.0, 0.4959], ["Si", 0.3333, 0.3333, 0.4959], ["Si", 0.5, 0.6667, 0.4959], ["Si", 0.5, 0.1667, 0.4959], ["Si", 0.6667, 0.5, 0.4959], ["Si", 0.8333, 0.8333, 0.4959], ["Si", 0.6667, 1.0, 0.4959], ["Si", 0.8333, 0.3333, 0.4959], ["Si", 0.0, 0.6667, 0.4959], ["Si", 0.0, 0.1667, 0.4959], ["C", 0.1667, 0.6667, 0.482], ["C", 0.3333, 0.0, 0.482], ["C", 0.1667, 0.1667, 0.482], ["C", 0.3333, 0.5, 0.482], ["C", 0.5, 0.8333, 0.482], ["C", 0.5, 0.3333, 0.482], ["C", 0.6667, 0.6667, 0.482], ["C", 0.8333, 0.0, 0.482], ["C", 0.6667, 0.1667, 0.482], ["C", 0.8333, 0.5, 0.482], ["C", 0.0, 0.8333, 0.482], ["C", 0.0, 0.3333, 0.482], ["Si", 0.1667, 0.6667, 0.4401], ["Si", 0.3333, 0.0, 0.4401], ["Si", 0.1667, 0.1667, 0.4401], ["Si", 0.3333, 0.5, 0.4401], ["Si", 0.5, 0.8333, 0.4401], ["Si", 0.5, 0.3333, 0.4401], ["Si", 0.6667, 0.6667, 0.4401], ["Si", 0.8333, 0.0, 0.4401], ["Si", 0.6667, 0.1667, 0.4401], ["Si", 0.8333, 0.5, 0.4401], ["Si", 0.0, 0.8333, 0.4401], ["Si", 0.0, 0.3333, 0.4401], ["C", 1.0, 0.5, 0.4263], ["C", 0.1667, 0.8333, 0.4263], ["C", 0.0, 0.0, 0.4263], ["C", 0.1667, 0.3333, 0.4263], ["C", 0.3333, 0.6667, 0.4263], ["C", 0.3333, 0.1667, 0.4263], ["C", 0.5, 0.5, 0.4263], ["C", 0.6667, 0.8333, 0.4263], ["C", 0.5, 1.0, 0.4263], ["C", 0.6667, 0.3333, 0.4263], ["C", 0.8333, 0.6667, 0.4263], ["C", 0.8333, 0.1667, 0.4263], ["Si", 1.0, 0.5, 0.3843], ["Si", 0.1667, 0.8333, 0.3843], ["Si", 0.0, 0.0, 0.3843], ["Si", 0.1667, 0.3333, 0.3843], ["Si", 0.3333, 0.6667, 0.3843], ["Si", 0.3333, 0.1667, 0.3843], ["Si", 0.5, 0.5, 0.3843], ["Si", 0.6667, 0.8333, 0.3843], ["Si", 0.5, 1.0, 0.3843], ["Si", 0.6667, 0.3333, 0.3843], ["Si", 0.8333, 0.6667, 0.3843], ["Si", 0.8333, 0.1667, 0.3843], ["C", 0.1667, 0.6667, 0.3703], ["C", 0.3333, 0.0, 0.3703], ["C", 0.1667, 0.1667, 0.3703], ["C", 0.3333, 0.5, 0.3703], ["C", 0.5, 0.8333, 0.3703], ["C", 0.5, 0.3333, 0.3703], ["C", 0.6667, 0.6667, 0.3703], ["C", 0.8333, 0.0, 0.3703], ["C", 0.6667, 0.1667, 0.3703], ["C", 0.8333, 0.5, 0.3703], ["C", 0.0, 0.8333, 0.3703], ["C", 0.0, 0.3333, 0.3703], ["H", 0.1667, 0.6667, 0.3466], ["H", 0.3333, 0.0, 0.3466], ["H", 0.1667, 0.1667, 0.3466], ["H", 0.3333, 0.5, 0.3466], ["H", 0.5, 0.8333, 0.3466], ["H", 0.5, 0.3333, 0.3466], ["H", 0.6667, 0.6667, 0.3466], ["H", 0.8333, 0.0, 0.3466], ["H", 0.6667, 0.1667, 0.3466], ["H", 0.8333, 0.5, 0.3466], ["H", 0.0, 0.8333, 0.3466], ["H", 0.0, 0.3333, 0.3466], ["Si", 0.0037, 0.5061, 0.0004], ["Si", 0.1676, 0.837, 0.0004], ["Si", 0.9998, 0.0047, 0.0001], ["Si", 0.1677, 0.3323, 0.0004], ["Si", 0.3357, 0.672, 0.9998], ["Si", 0.3335, 0.1674, 0.0002], ["Si", 0.5023, 0.5057, 1.0], ["Si", 0.6669, 0.838, 0.0008], ["Si", 0.5033, 0.0042, 0.0006], ["Si", 0.6703, 0.3322, 0.9993], ["Si", 0.8336, 0.6675, 0.9999], ["Si", 0.8352, 0.1679, 0.0005], ["C", 0.1692, 0.6708, 0.0143], ["C", 0.3354, 0.0024, 0.014], ["C", 0.1687, 0.1687, 0.0146], ["C", 0.3337, 0.5021, 0.0133], ["C", 0.5006, 0.8368, 0.0144], ["C", 0.5032, 0.3368, 0.0122], ["C", 0.6681, 0.6705, 0.014], ["C", 0.8334, 0.0017, 0.0147], ["C", 0.6682, 0.1684, 0.0145], ["C", 0.8343, 0.5004, 0.0137], ["C", 0.0005, 0.8361, 0.0134], ["C", 0.0028, 0.3369, 0.0133], ["Si", 0.1672, 0.6674, 0.0559], ["Si", 0.3335, 0.0002, 0.0558], ["Si", 0.1669, 0.1669, 0.056], ["Si", 0.3331, 0.5002, 0.0556], ["Si", 0.4999, 0.834, 0.0559], ["Si", 0.5008, 0.334, 0.0552], ["Si", 0.6671, 0.6675, 0.0558], ["Si", 0.833, 1.0, 0.056], ["Si", 0.6668, 0.1669, 0.056], ["Si", 0.8333, 0.4997, 0.0556], ["Si", 0.9999, 0.8338, 0.0555], ["Si", 0.0005, 0.3339, 0.0555], ["C", 0.1667, 0.5, 0.0697], ["C", 0.3333, 0.8333, 0.0697], ["C", 0.1667, 1.0, 0.0697], ["C", 0.3333, 0.3333, 0.0697], ["C", 0.5, 0.6667, 0.0697], ["C", 0.5, 0.1667, 0.0697], ["C", 0.6667, 0.5, 0.0697], ["C", 0.8333, 0.8333, 0.0697], ["C", 0.6667, 1.0, 0.0697], ["C", 0.8333, 0.3333, 0.0697], ["C", 0.0, 0.6667, 0.0697], ["C", 0.0, 0.1667, 0.0697], ["Si", 0.1667, 0.5, 0.1116], ["Si", 0.3333, 0.8333, 0.1116], ["Si", 0.1667, 1.0, 0.1116], ["Si", 0.3333, 0.3333, 0.1116], ["Si", 0.5, 0.6667, 0.1116], ["Si", 0.5, 0.1667, 0.1116], ["Si", 0.6667, 0.5, 0.1116], ["Si", 0.8333, 0.8333, 0.1116], ["Si", 0.6667, 1.0, 0.1116], ["Si", 0.8333, 0.3333, 0.1116], ["Si", 0.0, 0.6667, 0.1116], ["Si", 0.0, 0.1667, 0.1116], ["C", 0.1667, 0.6667, 0.1256], ["C", 0.3333, 0.0, 0.1256], ["C", 0.1667, 0.1667, 0.1256], ["C", 0.3333, 0.5, 0.1256], ["C", 0.5, 0.8333, 0.1256], ["C", 0.5, 0.3333, 0.1256], ["C", 0.6667, 0.6667, 0.1256], ["C", 0.8333, 0.0, 0.1256], ["C", 0.6667, 0.1667, 0.1256], ["C", 0.8333, 0.5, 0.1256], ["C", 0.0, 0.8333, 0.1256], ["C", 0.0, 0.3333, 0.1256], ["Si", 0.1667, 0.6667, 0.1675], ["Si", 0.3333, 0.0, 0.1675], ["Si", 0.1667, 0.1667, 0.1675], ["Si", 0.3333, 0.5, 0.1675], ["Si", 0.5, 0.8333, 0.1675], ["Si", 0.5, 0.3333, 0.1675], ["Si", 0.6667, 0.6667, 0.1675], ["Si", 0.8333, 0.0, 0.1675], ["Si", 0.6667, 0.1667, 0.1675], ["Si", 0.8333, 0.5, 0.1675], ["Si", 0.0, 0.8333, 0.1675], ["Si", 0.0, 0.3333, 0.1675], ["C", 1.0, 0.5, 0.1813], ["C", 0.1667, 0.8333, 0.1813], ["C", 0.0, 0.0, 0.1813], ["C", 0.1667, 0.3333, 0.1813], ["C", 0.3333, 0.6667, 0.1813], ["C", 0.3333, 0.1667, 0.1813], ["C", 0.5, 0.5, 0.1813], ["C", 0.6667, 0.8333, 0.1813], ["C", 0.5, 1.0, 0.1813], ["C", 0.6667, 0.3333, 0.1813], ["C", 0.8333, 0.6667, 0.1813], ["C", 0.8333, 0.1667, 0.1813], ["Si", 1.0, 0.5, 0.2233], ["Si", 0.1667, 0.8333, 0.2233], ["Si", 0.0, 0.0, 0.2233], ["Si", 0.1667, 0.3333, 0.2233], ["Si", 0.3333, 0.6667, 0.2233], ["Si", 0.3333, 0.1667, 0.2233], ["Si", 0.5, 0.5, 0.2233], ["Si", 0.6667, 0.8333, 0.2233], ["Si", 0.5, 1.0, 0.2233], ["Si", 0.6667, 0.3333, 0.2233], ["Si", 0.8333, 0.6667, 0.2233], ["Si", 0.8333, 0.1667, 0.2233], ["C", 0.1667, 0.6667, 0.2373], ["C", 0.3333, 0.0, 0.2373], ["C", 0.1667, 0.1667, 0.2373], ["C", 0.3333, 0.5, 0.2373], ["C", 0.5, 0.8333, 0.2373], ["C", 0.5, 0.3333, 0.2373], ["C", 0.6667, 0.6667, 0.2373], ["C", 0.8333, 0.0, 0.2373], ["C", 0.6667, 0.1667, 0.2373], ["C", 0.8333, 0.5, 0.2373], ["C", 0.0, 0.8333, 0.2373], ["C", 0.0, 0.3333, 0.2373], ["H", 0.1667, 0.6667, 0.261], ["H", 0.3333, 0.0, 0.261], ["H", 0.1667, 0.1667, 0.261], ["H", 0.3333, 0.5, 0.261], ["H", 0.5, 0.8333, 0.261], ["H", 0.5, 0.3333, 0.261], ["H", 0.6667, 0.6667, 0.261], ["H", 0.8333, 0.0, 0.261], ["H", 0.6667, 0.1667, 0.261], ["H", 0.8333, 0.5, 0.261], ["H", 0.0, 0.8333, 0.261], ["H", 0.0, 0.3333, 0.261], ["O", 0.8355, 0.1717, 0.6447], ["Sn", 0.7916, 0.8917, 0.8217], ["O", 0.1356, 0.0521, 0.9163], ["O", 0.1414, 0.3088, 0.6446], ["O", 0.3258, 0.8502, 0.9201], ["N", 0.1523, 0.3894, 0.7665], ["O", 0.6526, 0.3043, 0.6445], ["Al", 0.0813, 0.1613, 0.9385], ["O", 0.1985, 0.7012, 0.6945], ["Sn", 0.0462, 0.7219, 0.7224], ["N", 0.3268, 0.1488, 0.6963], ["N", 0.8207, 0.654, 0.9623], ["Al", 0.494, 0.8561, 0.9399], ["O", 0.3506, 0.8262, 0.7953], ["N", 0.3377, 0.6824, 0.9611], ["N", 0.1784, 0.4019, 0.7344], ["O", 0.6621, 0.5047, 0.9136], ["Al", 0.1727, 0.6815, 0.9408], ["O", 0.8992, 0.602, 0.8537], ["Sn", 0.0714, 0.9901, 0.7829], ["Sn", 0.3506, 0.049, 0.8581], ["O", 0.8391, 0.6152, 0.7401], ["O", 0.3253, 0.1458, 0.6409], ["Al", 0.0007, 0.9465, 0.8893], ["O", 0.9037, 0.3118, 0.8068], ["Al", 0.5982, 0.7265, 0.716], ["Sn", 0.6813, 0.6871, 0.9386], ["O", 0.6662, 0.6996, 0.8425], ["Sn", 0.6862, 0.5227, 0.8431], ["O", 0.8351, 0.3358, 0.916], ["O", 0.3741, 0.6925, 0.7516], ["Al", 0.4879, 0.3555, 0.8998], ["O", 0.5151, 0.0112, 0.9635], ["O", 0.174, 0.3257, 0.9631], ["O", 0.1083, 0.1061, 0.7462], ["O", 0.6094, 0.8569, 0.7977], ["O", 0.1002, 0.8265, 0.7622], ["O", 0.44, 0.1663, 0.9051], ["O", 0.448, 0.7097, 0.6946], ["O", 0.3295, 0.1619, 0.9642], ["Sn", 0.9101, 0.6667, 0.7834], ["Sn", 0.2061, 0.5941, 0.7833], ["Al", 0.7484, 0.2429, 0.6705], ["O", 0.9407, 0.8227, 0.8128], ["O", 0.4924, 0.9659, 0.6438], ["O", 0.3453, 0.3771, 0.9119], ["Sn", 0.2841, 0.2762, 0.7285], ["O", 0.6442, 0.8201, 0.644], ["Al", 0.165, 0.6775, 0.657], ["O", 0.0134, 0.5326, 0.964], ["O", 0.1658, 0.5261, 0.9175], ["O", 0.8317, 0.8416, 0.9101], ["O", 0.0181, 0.5273, 0.6424], ["O", 0.5005, 0.5244, 0.9632], ["Al", 0.989, 0.2374, 0.7854], ["Sn", 0.2956, 0.0163, 0.9337], ["O", 0.9716, 0.0875, 0.8054], ["O", 0.0349, 0.4672, 0.8662], ["Sn", 0.8354, 0.5059, 0.9366], ["Al", 0.5142, 0.8643, 0.7641], ["O", 0.1764, 0.8435, 0.6433], ["Al", 0.6472, 0.4645, 0.7362], ["O", 0.0449, 0.8571, 0.6916], ["O", 0.8345, 0.1683, 0.9649], ["O", 0.8893, 0.9807, 0.863], ["O", 0.6858, 0.3183, 0.9623], ["O", 0.539, 0.7333, 0.9141], ["O", 0.7325, 0.3531, 0.8371], ["Al", 0.9269, 0.4509, 0.835], ["O", 0.4484, 0.9924, 0.7514], ["Sn", 0.9251, 0.3576, 0.7322], ["O", 0.4615, 0.2904, 0.7495], ["Sn", 0.707, 0.9121, 0.8901], ["O", 0.6194, 0.1094, 0.6935], ["N", 0.0803, 0.5705, 0.7427], ["O", 0.3092, 0.5784, 0.8195], ["Sn", 0.699, 0.288, 0.7947], ["N", 0.7205, 0.3235, 0.7499], ["O", 0.7746, 0.8219, 0.6986], ["Al", 0.7153, 0.1788, 0.9406], ["O", 0.6178, 0.922, 0.8527], ["O", 0.3242, 0.6801, 0.6422], ["O", 0.8727, 0.1683, 0.754], ["O", 0.0251, 0.6641, 0.9149], ["O", 0.955, 0.1347, 0.6983], ["Sn", 0.0953, 0.6947, 0.873], ["O", 0.2594, 0.0542, 0.8012], ["Al", 0.8835, 0.8266, 0.6693], ["Sn", 0.8654, 0.9966, 0.7308], ["O", 0.7123, 0.5105, 0.7966], ["O", 0.8969, 0.3702, 0.6903], ["O", 0.0059, 0.2117, 0.9098], ["O", 0.8347, 0.6824, 0.6451], ["O", 0.2996, 0.8078, 0.8572], ["Al", 0.4923, 0.8139, 0.661], ["O", 0.0297, 0.5924, 0.8059], ["O", 1.0, 0.0245, 0.965], ["O", 0.1752, 0.8365, 0.9637], ["O", 0.6267, 0.3771, 0.7], ["N", 0.0099, 0.0015, 0.6481], ["Sn", 0.4422, 0.7774, 0.831], ["O", 0.492, 0.4741, 0.645], ["O", 0.5584, 0.562, 0.7299], ["O", 0.6504, 0.834, 0.9642], ["O", 0.6434, 0.8881, 0.7367], ["O", 0.5074, 0.3818, 0.8615], ["O", 0.8691, 0.875, 0.7635], ["Al", 0.2718, 0.6134, 0.7194], ["Sn", 0.5312, 0.1682, 0.7247], ["Al", 0.0113, 0.373, 0.9012], ["O", 0.6445, 0.0166, 0.9176], ["Al", 0.376, 0.0009, 0.7871], ["O", 0.5365, 0.1045, 0.8064], ["Sn", 0.3231, 0.5061, 0.938], ["Al", 0.1855, 0.0059, 0.6667], ["O", 0.1168, 0.8959, 0.8714], ["Sn", 0.4807, 0.3113, 0.6678], ["Al", 0.9911, 0.1625, 0.6615]]}, "definitions": "The barrier for holes is the channel's valence edge less the insulator's, and that for electrons is the insulator's conduction edge less the channel's. By our own rule, the glass's valence edge passes over one filled level for every 20 anions, which in oxides usually puts it 0.2 to 0.7 eV under the highest, and with nitrogen can put it further. Its conduction edge passes over up to as many empty levels that are spread over fewer than ten atoms.", "notes_on_the_results": {"known_limit": "Against 12 measured cases on GaN and SiC, ten of this method's conduction edges were within about 0.8 eV, as often high as low. MgO's was about 3 eV too low, and that of an oxide of Al and Ti 1.5 eV too high. So a change in the barrier for electrons between insulators was no better than predicting none. "}, "run_times": ["r²SCAN and HSE06 on the channel's crystal (8 atoms): 8 s on 16 vCPUs (Intel Xeon).", "melt, quench and vibrations of the glass with PET-MAD, 6 runs (117 atoms): 1,388 to 1,760 s each on 4 vCPUs (AMD EPYC, Intel Xeon).", "r²SCAN relaxation of the glass in the DFT code, 6 runs (117 atoms): 97 to 1,505 s each on 16 vCPUs (AMD EPYC, Intel Xeon).", "levels of the glass in the DFT code, once with HSE06 and twice with dielectric-dependent PBE0, 6 runs (117 atoms): 240 to 433 s each on 16 vCPUs (AMD EPYC).", "melt and quench of the insulator on the channel with PET-MAD, 10 runs (286 atoms): 706 to 1,508 s each on 16 vCPUs (AMD EPYC, Intel Xeon).", "r²SCAN relaxation of the stack in the DFT code, 10 runs (382 atoms): 201 to 907 s each on 16 vCPUs (AMD EPYC, Intel Xeon)."]}